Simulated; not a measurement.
{"property": "core-level binding energies and their shifts (XPS)", "surface": "hydroxylated monoclinic HfO₂(-111), with 2.3 terminal OH and 2.3 bridging OH per nm²", "species": "What this step leaves on the surface.", "step": "First ligand exchange, on hydroxylated monoclinic HfO₂(-111), with 2.3 terminal OH and 2.3 bridging OH per nm²: WCl₅ binds at O–H and loses Cl as HCl", "equation": "O–H* + WCl₅ → O–WCl₄* + HCl", "notation": "A star marks what is bound to the surface.", "molecules": ["WCl₅, tungsten pentachloride", "HCl, hydrogen chloride"], "structure_from": "r²SCAN+rVV10 in our DFT code relaxed it, after a search with a learned potential. Nothing here shows that the step occurs, and the product may have lower forms.", "series": ["Core levels after a step on several surfaces: WCl₅ binds at X–H and loses Cl as HCl, changing the surface", "Core levels after a step on hydroxylated monoclinic HfO₂(-111), with 2.3 terminal OH and 2.3 bridging OH per nm²: MCl₅ binds at O–H and loses Cl as HCl, changing the central atom M", "Core levels after a step on hydroxylated monoclinic HfO₂(-111), with 2.3 terminal OH and 2.3 bridging OH per nm²: a precursor of W binds at O–H and loses Cl as HCl, changing the rest of the precursor"], "slab": "The slab was cut from the bulk crystal, with 3 trilayers, of which the lowest is held. Water was split on it, at places that were sought with the learned potential PET-MAD and ranked in r²SCAN+rVV10. Its back has the same ending, which is held too. Here its cell has 78 O, 36 Hf, 11 H, W and 4 Cl in all, on 1.31 nm², which makes 0.76 of the added species per nm². A terminal OH can lean over to bridge two Hf at almost no change of energy, so an adsorbate can move it. On the like face of ZrO₂ every OH is bridging.", "definition": "A binding energy is the energy that takes one electron out of that atom's core shell, with the other electrons relaxed and the nuclei held, as in the main line of an X-ray photoelectron spectrum (XPS). It counts from the clean face's vacuum level, with the substrate's own lines held where they are on the clean face, as spectra are aligned in practice. A measured spectrum counts from the sample's Fermi level, and so lies several eV lower, so it's the distances between the lines here, the substrate's included, that compare with one. A shift is this line less the other, so that a positive one is a higher binding energy. Its initial-state part is the change in the depth of the shell's Kohn–Sham level without a hole, and its final-state part is the rest, which is negative where the hole is better screened. Satellites, multiplets and vibrations are left out.", "method": "Plane-wave PAW DFT in VASP 6.6.1, in r²SCAN, HSE06 and PBEsol, all on that one structure, with a cutoff of 450 eV, real-space projectors, Gaussian smearing of 0.05 eV, the Γ point, and the Coulomb kernel cut off across the vacuum. The PAW files are O, Hf_sv_GW, H, W_sv_GW and Cl_GW. Each energy is the difference of two self-consistent total energies, with and without the hole (ΔSCF). The hole is spherical and has no spin, and the rest of the core is frozen. The runs are spin-polarised, with the total moment held at 1 μB. The electron leaves the slab. Our own classical correction turns the thin slab, with a hole in every cell, into a thick solid with one hole. It treats the hole as a charge in a layered dielectric (after Komsa and Pasquarello, Phys. Rev. Lett. 110, 095505, 2013), whose permittivity is the slab's own answer to a field in r²SCAN. With a hole the bands' fillings are held, with few or no empty bands, so VASP's warnings of too few bands and of their order are expected. The energy is minimised until a step gains under 3 meV, or for at most 21 steps (twice, if those still gain over 30), in PBEsol from the ground state's orbitals, and then in each other functional from the last one's. That aims at the state which grows out of the ground state, though where the hole pulls an empty level down, electrons can drift into it. Charges are Bader's, from critic2, and count the hole's own. They're only a rough guide to a shift, since a hole makes its atom's basin swell, and the border between two atoms of one element moves easily. So a species' gain of Bader electrons overstates what the hole draws from the slab, most of all where its atom is bonded to the surface. A bond here is a distance within about 0.4 Å of the sum of two covalent radii.", "scale": "The calculation gives only differences, so each functional is made to match one measured line of each element, which no shift depends on: W 4f7/2 at 31.4 eV from the Fermi level in tungsten (as given by the X-Ray Data Booklet), with HSE06 made to match r²SCAN on a smaller cell of it; Cl 2p3/2 at 207.39 eV in HCl gas (as given by Beach, 1985); Hf 4f7/2 at 14.2 eV from the Fermi level in hafnium (as given by the X-Ray Data Booklet), with HSE06 made to match r²SCAN on HfCl4 gas instead; O 1s at 539.9 eV in H2O gas (as given by Ozaki et al., 2016). ", "known_errors": "Our lab check was on OH, water and small molecules on oxides, half of them on TiO₂. r²SCAN missed 14 measured shifts between two lines of one element in one sample by 0.30 eV on average, or 11% of their mean size (HSE06 by 0.31 eV and PBEsol by 0.29 eV), and by 1.1 at most, and had the right sign in 14 of the 14 of 0.2 eV or more. It missed 4 distances between lines of unlike elements by 0.34 eV on average, or 0.16% (HSE06 by 0.26 eV and PBEsol by 0.53 eV), and by 0.5 at most. That met our own marks. It had no case like this one, with such a species on this sort of substrate, so these values' errors may be larger. A transition metal's own line in a compound is less sure: r²SCAN missed 6 measured shifts of Ti, Cr, Fe and Co between gases by 0.45 eV on average, or 18% (HSE06 by 0.30 eV). The scale of W and Hf is set in a metallic crystal, and carries over to other materials less well. On such scales r²SCAN's binding energies of gases were off from measurements by -0.1 to +0.1 eV for Sn, -1.2 to -0.3 eV for Ti, -1.1 to -0.3 eV for Cr, +0.3 to +0.4 eV for Fe and +0.2 to +0.9 eV for Co (at most 0.3%), and no other element was tested. A distance between such a line and another element's has that error too, and shifts between like compounds should be surer. On the molecules by which we chose the PAW files, r²SCAN's shifts differed on average from those of all-electron PySCF, whose whole core relaxes, by 0.07 eV for W (1%; 4 molecules; 0.03 eV in the final-state part alone), 0.09 eV for Cl (3%; 7 molecules; 0.03 eV in the final-state part alone), 0.04 eV for Hf (2%; 3 molecules; 0.25 eV in the final-state part alone) and 0.03 eV for O (2%; 8 molecules; 0.05 eV in the final-state part alone). In tests on a few insulators and semiconductors, a line moved by 0.03 eV on average and 0.16 at most with the holes twice as far apart, at the same coverage (21 holes, in PBEsol); by 0.03 eV on average and 0.10 at most with a thicker slab (9 holes, in PBEsol); by 0.01 eV on average and 0.08 at most with a finer k-mesh (15 holes, in PBEsol); by 0.03 eV on average and 0.13 at most with a cutoff of 600 eV and exact projectors (9 holes, in r²SCAN). Between our thin slabs of one compound, the distance of the substrate's own lines from each other varies by up to about 0.4 eV (0.7 in SrTiO₃). No shift of a surface species from a free molecule was checked against measurements, and such a one also has the error of the face's vacuum level. The lines are for this coverage, and include the field of the species in the other cells. In three PBEsol tests outside metals, a quarter of the coverage moved a line by 0.14 to 0.37 eV, or 14 to 27% of the species' change to the vacuum level. A line also depends on its structure: bonds 0.02 Å shorter moved one molecule's Hf 4f by 0.22 eV.", "doubts_on_the_structure": ["Each line's atom is described by its bonds in the structure that was used."], "substrate": {"about": "Its own lines are of a hole on one atom near the clean slab's middle, which is only 5 Å under its outermost atoms, moved by their initial-state shifts to the mean of that element's atoms there.", "binding_energy_eV": {"Hf 4f7/2": {"r²SCAN": 21.33, "HSE06": 21.31, "PBEsol": 20.97}, "O 1s": {"r²SCAN": 535.2, "HSE06": 535.2, "PBEsol": 535.35}}, "standard_deviation_of_those_atoms'_levels_in_r²SCAN_eV": {"Hf": 0.05, "O": 0.21}, "electronic_permittivity_in_the_slab's_middle_in_r²SCAN": 4.4, "change_of_the_vacuum_level_from_the_clean_face's_in_r²SCAN_eV": 0.78}, "lines": [{"line": "W 4f7/2", "atom": "W1", "which_is": "W in Cl4W, bonded to 4 Cl, and to 2 O of the surface", "atoms_like_it_with_itself": 1, "bond_lengths_ang": {"Cl": [2.3, 2.36, 2.44, 2.64], "surface O": [1.7, 2.06]}, "height_over_the_clean_face's_outermost_heavy_atom_ang": 0.9, "doubt": "The atom has a moment, so its measured line is split by the hole's spin, and this is only about the mean of those parts.", "binding_energy_eV": {"r²SCAN": 39.61, "HSE06": 39.84, "PBEsol": 39.18}, "shifts": [{"from": "free WF6's W bonded to 6 F", "eV": {"r²SCAN": -6.26, "HSE06": -6.6, "PBEsol": -6.0}, "initial-state_part_in_r²SCAN_eV": -4.12, "final-state_part_in_r²SCAN_eV": -2.14}], "in_r²SCAN": {"bader_charge_without_and_with_the_hole_e": [2.4, 2.23], "species'_gain_of_bader_electrons_with_the_hole": 0.53, "moment_without_and_with_the_hole_muB": [0.8, 0.75], "correction_for_the_hole's_images_already_included_eV": 2.68}}, {"line": "Cl 2p3/2", "atom": "Cl2", "which_is": "Cl in Cl4W, bonded to W, and to Hf of the surface", "atoms_like_it_with_itself": 1, "bond_lengths_ang": {"W": [2.64], "surface Hf": [2.59]}, "height_over_the_clean_face's_outermost_heavy_atom_ang": 1.1, "binding_energy_eV": {"r²SCAN": 203.64, "HSE06": 203.69, "PBEsol": 203.69}, "shifts": [{"from": "free HCl's Cl bonded to H", "eV": {"r²SCAN": -3.75, "HSE06": -3.7, "PBEsol": -3.7}, "initial-state_part_in_r²SCAN_eV": -0.99, "final-state_part_in_r²SCAN_eV": -2.76}], "in_r²SCAN": {"bader_charge_without_and_with_the_hole_e": [-0.66, 0.03], "species'_gain_of_bader_electrons_with_the_hole": 0.27, "correction_for_the_hole's_images_already_included_eV": 2.64}}, {"line": "Cl 2p3/2", "atom": "Cl3", "which_is": "Cl in Cl4W, bonded to W, and to Hf of the surface", "atoms_like_it_with_itself": 2, "bond_lengths_ang": {"W": [2.44], "surface Hf": [2.73]}, "height_over_the_clean_face's_outermost_heavy_atom_ang": 0.5, "binding_energy_eV": {"r²SCAN": 203.96, "HSE06": 204.01, "PBEsol": 203.96}, "shifts": [{"from": "free HCl's Cl bonded to H", "eV": {"r²SCAN": -3.43, "HSE06": -3.38, "PBEsol": -3.43}, "initial-state_part_in_r²SCAN_eV": -0.54, "final-state_part_in_r²SCAN_eV": -2.89}], "in_r²SCAN": {"bader_charge_without_and_with_the_hole_e": [-0.62, 0.02], "species'_gain_of_bader_electrons_with_the_hole": 0.21, "range_of_the_like_atoms'_initial-state_shifts_from_this_one_eV": [0.0, 0.06], "correction_for_the_hole's_images_already_included_eV": 2.61}}, {"line": "Cl 2p3/2", "atom": "Cl4", "which_is": "Cl in Cl4W, bonded to W", "atoms_like_it_with_itself": 1, "bond_lengths_ang": {"W": [2.3]}, "height_over_the_clean_face's_outermost_heavy_atom_ang": 3.2, "binding_energy_eV": {"r²SCAN": 203.43, "HSE06": 203.47, "PBEsol": 203.49}, "shifts": [{"from": "free HCl's Cl bonded to H", "eV": {"r²SCAN": -3.96, "HSE06": -3.92, "PBEsol": -3.9}, "initial-state_part_in_r²SCAN_eV": -1.22, "final-state_part_in_r²SCAN_eV": -2.74}], "in_r²SCAN": {"bader_charge_without_and_with_the_hole_e": [-0.53, 0.1], "species'_gain_of_bader_electrons_with_the_hole": 0.3, "correction_for_the_hole's_images_already_included_eV": 2.89}}, {"line": "Hf 4f7/2", "atom": "Hf5", "which_is": "surface Hf bonded to 6 O, and to Cl of the species", "atoms_like_it_with_itself": 3, "bond_lengths_ang": {"O": [2.0, 2.12, 2.13, 2.14, 2.15, 2.21], "species Cl": [2.73]}, "height_over_the_clean_face's_outermost_heavy_atom_ang": -2.0, "binding_energy_eV": {"r²SCAN": 21.55, "HSE06": 21.62, "PBEsol": 21.09}, "shifts": [{"from": "the substrate's own line", "eV": {"r²SCAN": 0.22, "HSE06": 0.32, "PBEsol": 0.11}, "initial-state_part_in_r²SCAN_eV": 0.26, "final-state_part_in_r²SCAN_eV": -0.04}], "in_r²SCAN": {"bader_charge_without_and_with_the_hole_e": [2.61, 2.69], "moment_without_and_with_the_hole_muB": [0.01, 0.15], "correction_for_the_hole's_images_already_included_eV": 2.43}}, {"line": "O 1s", "atom": "O6", "which_is": "surface O bonded to 3 Hf, and to W of the species", "atoms_like_it_with_itself": 1, "bond_lengths_ang": {"Hf": [2.21, 2.35, 2.39], "species W": [2.06]}, "height_over_the_clean_face's_outermost_heavy_atom_ang": -1.0, "binding_energy_eV": {"r²SCAN": 535.76, "HSE06": 535.8, "PBEsol": 535.86}, "shifts": [{"from": "the substrate's own line", "eV": {"r²SCAN": 0.56, "HSE06": 0.61, "PBEsol": 0.51}, "initial-state_part_in_r²SCAN_eV": 0.67, "final-state_part_in_r²SCAN_eV": -0.11}], "in_r²SCAN": {"bader_charge_without_and_with_the_hole_e": [-1.33, -0.83], "correction_for_the_hole's_images_already_included_eV": 2.52}}, {"line": "O 1s", "atom": "O7", "which_is": "surface O bonded to W of the species", "atoms_like_it_with_itself": 1, "bond_lengths_ang": {"species W": [1.7]}, "hydrogen_bonds": ["accepted from O, 1.69 Å from the H"], "height_over_the_clean_face's_outermost_heavy_atom_ang": 0.7, "binding_energy_eV": {"r²SCAN": 536.23, "HSE06": 536.26, "PBEsol": 536.3}, "shifts": [{"from": "the substrate's own line", "eV": {"r²SCAN": 1.03, "HSE06": 1.07, "PBEsol": 0.95}, "initial-state_part_in_r²SCAN_eV": 1.26, "final-state_part_in_r²SCAN_eV": -0.23}], "in_r²SCAN": {"bader_charge_without_and_with_the_hole_e": [-0.88, -0.58], "correction_for_the_hole's_images_already_included_eV": 2.67}}], "agreement_of_the_functionals": {"shifts_whose_sign_they_agree_on": 7, "shifts_whose_sign_they_disagree_on": 0, "their_mean_span": "0.16 eV, or 6% of the shifts' mean size"}, "clean_face's_top_atoms'_binding_energies_in_r²SCAN_eV": ["O bonded to H and Hf, 0.0 Å deep: 535.96", "Hf bonded to 7 O, 1.9 Å deep: 21.28", "Hf bonded to 7 O, 2.2 Å deep: 21.59", "O bonded to H and 2 Hf, 0.6 Å deep: 536.22", "O bonded to 3 Hf, 1.3 Å deep: 534.75", "O bonded to 3 Hf, 1.2 Å deep: 535.15", "Hf bonded to 6 O, 1.9 Å deep: 21.52", "O bonded to 4 Hf, 2.8 Å deep: 535.51", "O bonded to 3 Hf, 2.0 Å deep: 534.75", "O bonded to 3 Hf, 1.7 Å deep: 535.11", "O bonded to 3 Hf, 3.2 Å deep: 535.19"], "structure": {"about": "In Å, with z along the outward normal. The atoms with lines are numbered, and the rest of the species and the slab's nearest atoms follow.", "cell_ang": [[11.87, 0.0, 0.0], [-4.945, 11.033, 0.0], [0.0, 0.0, 24.0]], "atoms": ["W1 0.00 0.00 0.00", "Cl2 1.41 2.22 0.12", "Cl3 -1.66 1.73 -0.46", "Cl4 0.05 0.22 2.29", "Hf5 -1.44 0.73 -2.99", "O6 0.47 0.28 -1.99", "O7 -1.23 -1.16 -0.20", "Cl 1.81 -1.51 -0.05", "H -2.49 -2.00 -0.93", "O -3.32 0.15 -2.61", "O -0.93 -1.25 -3.54", "O -2.56 2.54 -3.10", "O -0.11 2.23 -3.72", "O -1.78 0.65 -5.12", "Hf 1.12 -1.83 -2.80", "Hf 1.64 2.31 -2.46", "H 3.48 1.17 -0.71", "O -3.05 -2.43 -1.61", "O 3.41 1.34 -1.65", "O 3.11 -1.21 -2.81", "O 2.55 1.30 -4.03", "O -0.15 -3.35 -2.14", "O 0.51 4.14 -2.17", "O 3.98 -3.68 -0.99", "Hf -4.54 1.93 -2.88", "Hf -1.26 4.11 -3.22", "Hf -0.63 -1.20 -5.67", "Hf -0.49 2.20 -5.93", "O 2.20 -3.59 -2.86", "O -2.31 5.05 -1.60", "O 2.91 3.84 -2.71"]}, "run_times": ["the ground state of a slab in VASP, in PBEsol and then r²SCAN and then HSE06, with its answer to a field (130 atoms): 6,240 s on 16 vCPUs (Intel Xeon).", "a core hole of a slab in VASP, in PBEsol and then r²SCAN and then HSE06, 7 runs (130 atoms): 4,061 to 5,197 s each on 16 vCPUs (AMD EPYC, Intel Xeon)."]}